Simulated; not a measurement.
{"material": "amorphous La₅₀Zr₅₀ oxynitride with 25% N", "nominal_atomic_percent": {"La": 19.57, "N": 15.22, "O": 45.65, "Zr": 19.57}, "how_its_cells_were_made": "The learned potential PET-MAD-S 1.6 cooled 6 melts of about 99 atoms (starting temperature 4000 to 4300 K) at 88 to 94 K/ps, with its pressure corrected to DFT's, to 45% of their starting temperature, and then to 300 K in a few ps. VASP, in r²SCAN+rVV10 without spin, then relaxed each glass's atoms and volume at 0 K. Springs kept the hot anions from pairing. So fast a quench leaves more disorder than a real glass has, and the composition may really crystallise or unmix.", "cell": "Number 4 of 6. One cell's values scatter about the glass's.", "atoms_in_the_cell": {"La": 19, "N": 15, "O": 44, "Zr": 19}, "structure": {"method": "A learned potential's quench, last relaxed in r²SCAN+rVV10 by our DFT code.", "cubic_cell_side_angstrom": 11.356, "positions_angstrom": {"La": [[5.78, 9.73, 10.01], [5.46, 9.06, 6.1], [1.12, 7.22, 8.46], [3.5, 1.01, 4.4], [10.96, 4.12, 10.08], [10.42, 6.77, 1.64], [5.77, 1.1, 7.43], [5.63, 3.45, 10.24], [10.16, 1.16, 1.44], [2.6, 1.24, 0.41], [6.08, 0.86, 1.38], [11.32, 1.07, 5.02], [8.17, 6.09, 7.68], [4.59, 8.91, 2.32], [8.94, 10.28, 7.28], [1.74, 9.17, 5.81], [2.9, 6.06, 0.34], [0.96, 9.73, 2.25], [4.96, 4.6, 5.78]], "N": [[7.51, 11.11, 3.01], [7.73, 2.84, 2.84], [10.43, 3.65, 1.19], [5.06, 2.73, 4.03], [8.97, 8.41, 3.06], [1.89, 1.2, 9.39], [10.31, 3.42, 5.42], [7.86, 8.41, 10.63], [8.83, 0.67, 5.42], [0.4, 6.58, 6.34], [3.66, 8.62, 8.12], [7.45, 3.18, 5.94], [0.42, 7.74, 3.65], [3.35, 0.33, 7.11], [8.71, 6.19, 5.34]], "O": [[8.79, 5.68, 11.22], [1.82, 3.72, 0.2], [4.64, 2.78, 0.87], [7.94, 8.9, 5.57], [3.71, 5.38, 2.51], [2.6, 8.03, 1.65], [3.17, 8.13, 4.49], [3.73, 10.75, 10.5], [10.54, 11.06, 3.17], [6.14, 0.98, 10.02], [10.67, 9.56, 5.71], [4.36, 3.05, 7.96], [11.28, 6.87, 10.36], [6.55, 10.19, 7.86], [6.09, 9.98, 0.89], [3.0, 5.89, 9.24], [4.99, 7.45, 10.69], [6.84, 7.55, 1.7], [5.65, 0.19, 5.28], [9.32, 4.11, 8.33], [1.1, 3.96, 7.96], [1.18, 1.83, 2.49], [10.84, 1.02, 7.51], [1.15, 5.87, 1.7], [8.71, 5.52, 2.72], [9.57, 10.55, 9.56], [1.69, 10.78, 4.32], [3.89, 11.3, 2.23], [9.63, 7.92, 8.16], [6.3, 5.29, 3.94], [0.88, 9.8, 8.73], [5.81, 8.18, 4.08], [5.75, 6.68, 7.0], [2.83, 5.35, 5.43], [6.34, 5.57, 9.42], [7.74, 2.74, 11.13], [10.17, 1.83, 10.24], [6.33, 4.85, 0.83], [8.3, 11.31, 0.42], [1.88, 2.5, 5.75], [0.9, 4.73, 3.86], [0.52, 0.03, 0.23], [8.06, 1.19, 8.12], [10.18, 9.01, 0.73]], "Zr": [[2.13, 6.48, 3.64], [5.29, 4.09, 2.56], [0.9, 3.78, 2.03], [2.82, 10.55, 8.75], [2.46, 2.29, 7.73], [7.47, 7.15, 3.81], [7.14, 1.47, 4.41], [10.37, 7.57, 5.18], [8.87, 10.24, 4.17], [0.05, 0.36, 9.43], [8.36, 4.07, 1.28], [9.8, 8.55, 10.11], [8.6, 4.27, 4.49], [9.19, 2.55, 6.99], [0.85, 4.52, 5.93], [6.95, 6.61, 11.21], [8.25, 1.04, 10.1], [8.05, 9.34, 1.35], [4.6, 6.86, 8.73]]}}, "density": {"method": "The volume that VASP's r²SCAN+rVV10 gave after the learned potential's quench.", "known_error": "It was 4% from the measured density (root mean square) in 45 oxide glasses and dense films.", "g_per_cm3": 5.99}, "thermal_conductivity": {"method": "Calculated by the harmonic theory of Allen and Feldman, in r²SCAN+rVV10 without spin, by our plane-wave PAW DFT code. That relaxed the cell's atoms again at its volume, to 0.003 eV/Å, and found its force constants by perturbation theory, at 500 eV and Γ. They were interpolated to 4×4×4 wavevectors, with the long-ranged forces of the Born charges. A mode's diffusivity sums its couplings to the others by the heat flux, and we gave that sum's delta function a Gaussian's standard deviation of 0.97 meV, which is four spacings of the lower half of the modes. The modes have Bose–Einstein statistics, and the structure is frozen at every temperature. Anharmonicity, the long free paths of sound waves, any electrons' heat and a film's interfaces are left out.", "known_error": "It usually reads low, and it failed its check on films. For about 55 bulk oxide glasses at room temperature, it gave a median 0.8 of the measured value, and 0.65 to 1.1 for eight in ten. About a quarter of those were measured as diffusivities, which we multiplied by our own heat capacities. For 19 oxide and nitride films the median was 0.8 too, but that range was 0.5 to 1.6, and it predicted the changes between one laboratory's films no better than assuming none. In–Zn and In–Ga–Zn oxides read 0.45 to 0.75, and no oxide of Hf or Zr could be checked. Other temperatures are nearly unchecked, and the cold values can be much lower still, as Si₃N₄'s was at 100 K.", "cautions": ["Some of these results are doubtful; see the notes after them."], "at_300_k_w_per_m_k": 0.816, "along_x_y_and_z_at_300_k_w_per_m_k": [0.785, 0.823, 0.841], "by_temperature_w_per_m_k": {"100 K": 0.44, "150 K": 0.595, "200 K": 0.7, "250 K": 0.769, "300 K": 0.816, "400 K": 0.872, "500 K": 0.901, "600 K": 0.919}, "notes_on_the_results": {"cautions": ["In this cell, some interpolated modes away from Γ are imaginary, and are left out."]}}, "dielectric_response": {"method": "Perturbation theory in r²SCAN+rVV10 by our DFT code, on a shifted 2×2×2 mesh, with the ions' part from the harmonic modes at Γ. One soft mode can dominate that part in a cell.", "known_error": "These weren't themselves checked against measurements. In 356 oxide cells both constants were a median 2% above those of a method in VASP, whose static constant erred by about 25% against measured oxides. That one was 1.6 to 1.8 times too high for five of nine films with much La or Zr, and only 0.4 to 0.6 of the four highest measured constants, those of Nb₂O₅, SrTa₂O₆, LaLuO₃ and a bismuth borate.", "electronic_dielectric_constant": 5.3, "static_dielectric_constant": 33.5, "mean_born_charges_e": {"La": 4.22, "N": -3.34, "O": -2.76, "Zr": 4.8}}, "run_times": ["r²SCAN+rVV10 relaxation, perturbation theory with a field and Allen–Feldman sums in our DFT code (97 atoms): 603 s on 16 vCPUs (AMD EPYC)."]}